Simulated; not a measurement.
{"formula": "Ca2Ir4Ga3Sn", "space_group": "P-4m2", "property": "orbital make-up of the electronic states", "method": {"name": "r²SCAN, with Löwdin's projections of the states", "program": "our DFT code", "known_error": "In our tests on 61 crystals, our DFT code and VASP agreed within 0.05 eV on a centre and 1 point on a share nine times in ten, but another choice of orbitals often changes a share by 10 to 60% of itself, and typically moves a centre by 0.1 eV, or by 0.3 for an early metal's d and 0.7 for a metal's p."}, "notes": ["Our DFT code projects the states on free atoms' orbitals, made orthogonal by Löwdin's method, and our own script averages over energy, so counts and shares are approximate.", "A shell's centre is the mean energy of the middle 80% of its filled states, over all its element's atoms, and its marks are the means around their 10% and 90% points. Its count includes its share of the bonds, so a formally empty shell has one too.", "Energies are from the Fermi level, and states are counted down to −12 eV, or −17 for Ga 4s, Ga 4p, Sn 5s and Sn 5p. A shell may have gaps between its marks, so its centre is a mean and needn't be a level. Weight in a distant band can pull a mark far out, and the centre too.", "Densities of states are of both spins, and are converged to about 5%, except beside narrow peaks and in dips. Those at the Fermi level are averaged over about 0.1 eV, so beside a steep edge they take in its tail.", "The rest of the states lies in shells that aren't named, such as most elements' outer s, or in no orbital, as between the atoms. Most metals' empty p shells aren't projected on, so their neighbours' counts and shares take in part of that weight.", "The empty d shell of Ca is projected on for the shares, and not for the counts.", "The d shell of Ca is wide enough to take in part of the neighbours' states, so its weight at the Fermi level can be too high.", "These states are calculated without spin–orbit coupling, which would split Ir 5d and Sn 5p."], "structure": {"cell": {"a": 4.306, "c": 10.258}, "sites": [["Ca", "2g", 0, 0.5, 0.2268], ["Ir", "1a", 0, 0, 0], ["Ir", "1b", 0.5, 0.5, 0], ["Ir", "2g", 0, 0.5, 0.6381], ["Ga", "1c", 0.5, 0.5, 0.5], ["Ga", "2g", 0, 0.5, 0.8795], ["Sn", "1d", 0, 0, 0.5]], "relaxed_in": "r²SCAN", "starting_structure": "a calculated one from the Alexandria database"}, "values": {"filled_shells": {"Ir 5d": {"electrons_per_atom": 8.3, "centre_eV": -2.43, "lower_mark_eV": -4.5, "upper_mark_eV": -1.0}, "Ga 4s": {"electrons_per_atom": 1.3, "centre_eV": -6.95, "lower_mark_eV": -8.9, "upper_mark_eV": -2.7}, "Ga 4p": {"electrons_per_atom": 2.3, "centre_eV": -3.32, "lower_mark_eV": -6.3, "upper_mark_eV": -0.8}, "Sn 5s": {"electrons_per_atom": 1.3, "centre_eV": -8.21, "lower_mark_eV": -10.2, "upper_mark_eV": -3.0}, "Sn 5p": {"electrons_per_atom": 2.6, "centre_eV": -4.06, "lower_mark_eV": -7.4, "upper_mark_eV": -1.0}}, "states_at_the_fermi_level_per_eV_per_atom": 0.4, "mean_states_per_eV_per_atom_in_ranges_from_the_fermi_level": {"−1.5 to 0 eV": 0.64, "−0.3 to 0 eV": 0.4, "0 to 0.3 eV": 0.39, "0 to 1.5 eV": 0.38}, "shares_at_the_fermi_level_percent": {"Ir 5d": 40, "Ga 4p": 24, "Ca 3d": 10, "Sn 5p": 9, "Ga 4s": 5, "Sn 5s": 1, "the rest": 10}, "states_at_the_fermi_level_per_eV_per_atom_of_its_element": {"Ca 3d": 0.2, "Ir 5d": 0.4, "Ga 4s": 0.06, "Ga 4p": 0.32, "Sn 5s": 0.047, "Sn 5p": 0.36}}, "ground_state": {"method": "r²SCAN", "program": "our DFT code", "energy_above_hull_meV_per_atom": 28, "magnetic_order": "none"}, "notes_on_the_results": {"notes": ["Within 1.5 eV of the Fermi level the density of states, per eV and atom and averaged over about 0.1 eV, is highest (1.10) at −1.35 eV. Within 1.5 eV of the Fermi level it is lowest (0.34) at +0.40 eV."]}, "run_times": {"this_property": ["Our DFT code, r²SCAN single point with density of states, 2 runs (10 atoms, 256 k-points, 1,575-point k-mesh for the density of states): 28 to 30 s each on 16 vCPUs (AMD EPYC).", "Of these, the runs added for the analysis of the shells (methods run: r²SCAN) used 7.5 vCPU-minutes.", "Of these, the runs added for the analysis of the Fermi level (methods run: r²SCAN) used 8.0 vCPU-minutes.", "A calculation may also rest on runs that weren't added for it."]}}